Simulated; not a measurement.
{"formula": "Tl3SbS3", "space_group": "R3m", "property": "point defect", "of": {"defect": "Cl on S's site"}, "method": {"name": "DD-RSH-CAM supercell at one k-point, with the atoms held where r²SCAN+rVV10 left them after a search in PBEsol, and corrected for its size", "program": "VASP 6.6.1, with our DFT code for the band gap and the permittivities, and pydefect 0.10.1 for the correction", "known_error": "Seventeen donors' levels were 0.19 eV from measured ones on average, but the six deeper than 0.1 eV were 0.4 off and the worst 1.7."}, "notes": ["Charges from +3 to −1 were calculated, in a supercell of 56 atoms whose images lie 12.1 Å apart. There, at one mean-value k-point, away from Γ, VASP relaxed 16 defect structures with PBEsol, and then, with r²SCAN+rVV10, the best at each charge that the defect held. A relaxation stops, often at its first step in the second functional, once it is predicted to gain under 4 meV more in the first or 8 meV in the second, and that gain is counted. One that runs out of steps may have up to 50 meV left. The size correction (after Kumagai and Oba) uses a static permittivity of 18 to 24 by axis.", "VASP then ran DD-RSH-CAM on four of the defect's structures and on the perfect cell, with the atoms held. Those are the states that were stable in r²SCAN or might become so, and the hybrid hasn't tested any other charge. The valence-band top is the perfect cell's highest level, moved by r²SCAN's step from its k-point to the true top, and the gap of 2.0 eV is DD-RSH-CAM's by our DFT code. These values leave out spin–orbit coupling, which narrows the ground state's gap by 0.32 eV. DD-RSH-CAM's share of exact exchange falls from 100% at short range to 11% at long range, which is the inverse of the crystal's electronic permittivity, and is half way between at 0.4 Å.", "Only the nearest neighbours are listed, so longer bonds may be left out.", "The remaining notes are on the crystal's structure and ground state.", "The gap in r²SCAN+rVV10 is typically 20 to 30% too narrow, by our tests.", "With spin–orbit coupling a gap in r²SCAN+rVV10 is usually too narrow, so it needn't be nearer the real one than the gap without."], "structure": {"cell": {"a": 9.525, "c": 7.39}, "sites": [["Tl", "9b", 0.128, 0.872, 0], ["Sb", "3a", 0, 0, 0.5694], ["S", "9b", 0.13, 0.87, 0.411]], "relaxed_in": "r²SCAN+rVV10", "starting_structure": "a calculated one from the Materials Project"}, "values": {"host_band_gap_eV": 1.99, "stable_charges": [1, -1], "further_charges_may_be_stable": true, "transition_levels": [{"charges": "+1/-1", "above_valence_band_eV": 1.63, "below_conduction_band_eV": 0.36}]}, "ground_state": {"method": "r²SCAN+rVV10", "program": "our DFT code", "energy_above_hull_meV_per_atom": 0, "magnetic_order": "none"}, "notes_on_the_results": {"notes": ["As the Fermi level rises through the gap, the defect's charge goes from +1 to −1. (+1/−1) lies 1.63 eV above the valence-band top and 0.36 eV below the conduction-band bottom. It takes more than one electron at once, but there the charge 0 lies 0.01 eV higher, so near that a negative U isn't shown.", "Counting from the valence-band top, the study from r²SCAN+rVV10's energies, in HSE06's gap of 1.9 eV, has (+1/0) at 1.55 eV; (0/−1) at 1.60 eV. That puts (+1/0) 0.38 eV and (0/−1) 0.33 eV below HSE06's conduction-band bottom.", "At a charge of +1, it has 1 Sb at 2.63 Å and 2 Tl at 3.17 Å, where S had 1 Sb at 2.44 Å and 2 Tl at 3.02 Å. At a charge of −1, it has 5 Tl at 3.00 to 3.32 Å, 2 Sb at 3.05 to 3.13 Å and 2 S at 3.58 to 3.63 Å, where S had 1 Sb at 2.44 Å and 4 Tl at 3.02 to 3.49 Å, and lies 0.7 Å off the site, and one S atom has moved 0.9 Å away from the defect's site.", "At a charge of −1 the extra electrons spread widely from each of the search's usual starting structures that settled in PBEsol, whose conduction band lies too low. So three distorted starting structures were relaxed again at a k-point where that band lies 0.24 eV higher. The lowest structure that kept those electrons localised was relaxed in r²SCAN+rVV10 at the usual k-point, and kept them there too."]}, "run_times": {"this_property": ["Our DFT code, r²SCAN DFPT permittivity and Born charges with their ground state (7 atoms, 100 k-points, further k-points of its own for the field's response): 13 s on 16 vCPUs (AMD EPYC).", "Our DFT code, RPA@r²SCAN dielectric matrix at one q-point with its ground state (7 atoms, 4 k-points, 807 empty bands, 150 eV screening cutoff): 27 s on 16 vCPUs (Intel Xeon).", "Our DFT code, DD-RSH-CAM single point (7 atoms, 54 k-points): 38 s on 16 vCPUs (Intel Xeon).", "Our DFT code, DD-RSH-CAM's screened stand-in single point with band energies (7 atoms, 54 k-points, bands at 2 k-points): 63 s on 16 vCPUs (Intel Xeon).", "Our DFT code, r²SCAN single point, 2 runs (7 atoms): 7 s (54 k-points) and 9 s (6×6×6 k-mesh) on 4 vCPUs (AMD EPYC).", "Our DFT code, r²SCAN single point with band energies, 3 runs (7 atoms, 54 k-points): from 7 s (bands at 12 k-points) to 13 s (bands at 62 k-points) on 4 vCPUs (AMD EPYC), summing to 32 s.", "Our DFT code, HSE06 single point with band energies (7 atoms, 54 k-points, bands at 2 k-points): 30 s on 16 vCPUs (AMD EPYC).", "Our DFT code, r²SCAN single point with band energies (7 atoms, 100 k-points, bands at 4 k-points): 7 s on 4 vCPUs (AMD EPYC).", "Our DFT code, r²SCAN DFPT Γ-point phonons, permittivity and Born charges with their ground state (7 atoms, 100 k-points, further k-points of its own for the field's response): 26 s on 16 vCPUs (AMD EPYC).", "pydefect, finite-size charge corrections, 21 runs: 2 to 3 s each on 4 vCPUs (AMD EPYC), summing to 45 s.", "Its runs, timed or not, include those on the perfect crystal, and the semilocal search for the defect's structures."]}}